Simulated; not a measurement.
{"material": "amorphous Al₀.₆Ca₀.₄O₁.₃ on Ge", "family": "amorphous insulators on silicon, germanium and other cubic channels", "design": {"channel": "Ge", "host": "Al", "guest": "Ca", "share": 0.4, "nitrogen": 0}, "what": "one periodic stack of amorphous Al₀.₆Ca₀.₄O₁.₃ and Ge(001), with two interfaces", "formula": "Al38Ca25Ge88O98", "method": "A stack is periodic, with two abrupt interfaces on Ge(001), and has no native oxide, interlayer, hydrogen or fixed charge. The insulator has just enough extra anions to take the electrons of the faces' cut bonds. The insulator was melted and quenched between the faces by the learned potential PET-MAD, with every mass set to 25 u, under restraints that keep the channel whole, its back bonds free of anions, the anions apart and the film unpolarised. Then r²SCAN relaxed it for up to about eight steps at one k-point, with the channel's inner planes held, and lined up the two sides by the potentials at their atoms. The insulator's edges are medians over 6 cells of the glass alone, which PET-MAD quenched and r²SCAN relaxed. They are from PBE0 with 1/ε∞ of exact exchange, in one snapshot of PET-MAD's zero-point and 300 K vibrations. The channel's edges are HSE06's at r²SCAN's lattice, with the valence edge raised as spin–orbit coupling raises r²SCAN's. The code is our DFT code, but for the channel's lattice and spin–orbit shift and the glass's ε∞, which are VASP's.", "check_against_measurements": {"summary": "This method failed its check, against internal photoemission from one group on 12 channels and photoemission from seven groups on silicon. Between channels, a change in the insulator's conduction edge over the channel's valence edge was 0.68 eV off (root mean square), where 0.5 was allowed and predicting no change gives 0.70. A change of insulator was 0.69 eV off for electrons, against 0.64, and 0.87 for holes, against 0.92. Without silica, both were about twice as far off as predicting no change. Against internal photoemission, the conduction edges of insulators other than silica lay 0.5 eV too low on silicon, on average, and 0.5 eV too high on germanium. Barriers for holes were 0.7 eV too high on average, and Al₂O₃'s and HfO₂'s on silicon 0.9 to 2.3 eV too high. Nine of the alloy channels weren't compared, SiGe among them. The channel's gap, which the barrier for electrons subtracts, is unchecked, as are the density, the permittivity and the bonds.", "properties": {}}, "caveats": ["The potential feels no long-range field, and it sets where the ions near the interface end up, and so the interface's dipole. Melting eight pairs again in r²SCAN moved their mean barriers by up to 0.7 eV, and the standard errors leave that out.", "A stack has a gap if r²SCAN gives it over 0.3 eV at its one k-point. The others are averaged in, and the mean is unsound if they are the majority.", "By our own rule, a cell is partly crystallised if its cations' strongest Bragg peak is over half a perfect crystal's. Glassy ones have 0.15 to 0.4 of it, and some lie between.", "The hybrid's gaps of these glasses can miss those of real films by about 2 eV either way. Silica's is 9.9 eV against a measured 8.9 (Afanas'ev and Stesmans, 2000)."], "against_photoemission": "This very pair wasn't compared. In the check's Al₂O₃ on Ge, the insulator's conduction edge over the channel's valence edge is 0.58 eV above one group's measured value, and the barrier for holes is 0.48 eV above what follows from that group's gap of the insulator. This design may miss by another amount.", "this_stack": {"electron_barrier_ev": 3.442, "hole_barrier_ev": 2.457, "r2scan_gap_at_one_k_point_ev": 0.546}, "mean_of_all_stacks": {"electron_barrier_ev": 3.037, "hole_barrier_ev": 2.862, "percent_with_a_gap": 80.0}, "partly_crystallised": false, "strongest_bragg_peak_of_the_cations": 0.129, "mean_atom_of_the_channel_faces": {"bonds_to_insulator_anions": 1.938, "bonds_to_insulator_cations": 0.0, "bonds_along_the_face": 0.0, "share_with_under_four_bonds": 0.062}, "largest_force_left_ev_angstrom": 0.087, "quench_ps": 14.1, "structure_from_learned_potential": {"lattice_angstrom": [[11.361, 0.0, 0.0], [0.0, 11.361, 0.0], [0.0, 0.0, 34.175]], "sites_fractional": [["Ge", 0.048, 0.0376, 0.4213], ["Ge", 0.2495, 0.2515, 0.409], ["Ge", 0.0586, 0.5291, 0.4156], ["Ge", 0.2478, 0.7578, 0.4143], ["Ge", 0.5385, 0.0418, 0.4151], ["Ge", 0.7432, 0.2568, 0.4185], ["Ge", 0.4665, 0.444, 0.4204], ["Ge", 0.7535, 0.7379, 0.4141], ["Ge", 0.1363, 0.3854, 0.3683], ["Ge", 0.3838, 0.1268, 0.3725], ["Ge", 0.1305, 0.8899, 0.3739], ["Ge", 0.3872, 0.6217, 0.3807], ["Ge", 0.6208, 0.3725, 0.3737], ["Ge", 0.8879, 0.1357, 0.3804], ["Ge", 0.6385, 0.8844, 0.3761], ["Ge", 0.8895, 0.618, 0.3776], ["Ge", 0.0013, 0.2546, 0.3332], ["Ge", 0.2563, 0.0035, 0.3316], ["Ge", 0.0029, 0.7555, 0.3343], ["Ge", 0.2643, 0.5123, 0.3317], ["Ge", 0.5027, 0.2515, 0.3308], ["Ge", 0.7645, 0.0086, 0.3346], ["Ge", 0.5059, 0.7524, 0.336], ["Ge", 0.7511, 0.5013, 0.3345], ["Ge", 0.125, 0.125, 0.2909], ["Ge", 0.375, 0.375, 0.2909], ["Ge", 0.125, 0.625, 0.2909], ["Ge", 0.375, 0.875, 0.2909], ["Ge", 0.625, 0.125, 0.2909], ["Ge", 0.875, 0.375, 0.2909], ["Ge", 0.625, 0.625, 0.2909], ["Ge", 0.875, 0.875, 0.2909], ["Ge", 0.0, 0.0, 0.2493], ["Ge", 0.25, 0.25, 0.2493], ["Ge", 0.0, 0.5, 0.2493], ["Ge", 0.25, 0.75, 0.2493], ["Ge", 0.5, 0.0, 0.2493], ["Ge", 0.75, 0.25, 0.2493], ["Ge", 0.5, 0.5, 0.2493], ["Ge", 0.75, 0.75, 0.2493], ["Ge", 0.125, 0.375, 0.2078], ["Ge", 0.375, 0.125, 0.2078], ["Ge", 0.125, 0.875, 0.2078], ["Ge", 0.375, 0.625, 0.2078], ["Ge", 0.625, 0.375, 0.2078], ["Ge", 0.875, 0.125, 0.2078], ["Ge", 0.625, 0.875, 0.2078], ["Ge", 0.875, 0.625, 0.2078], ["Ge", 0.0, 0.25, 0.1662], ["Ge", 0.25, 0.0, 0.1662], ["Ge", 0.0, 0.75, 0.1662], ["Ge", 0.25, 0.5, 0.1662], ["Ge", 0.5, 0.25, 0.1662], ["Ge", 0.75, 0.0, 0.1662], ["Ge", 0.5, 0.75, 0.1662], ["Ge", 0.75, 0.5, 0.1662], ["Ge", 0.125, 0.125, 0.1247], ["Ge", 0.375, 0.375, 0.1247], ["Ge", 0.125, 0.625, 0.1247], ["Ge", 0.375, 0.875, 0.1247], ["Ge", 0.625, 0.125, 0.1247], ["Ge", 0.875, 0.375, 0.1247], ["Ge", 0.625, 0.625, 0.1247], ["Ge", 0.875, 0.875, 0.1247], ["Ge", 0.0032, 0.9943, 0.0807], ["Ge", 0.2538, 0.2495, 0.0833], ["Ge", 0.9863, 0.5097, 0.0824], ["Ge", 0.2468, 0.7571, 0.082], ["Ge", 0.4917, 0.0051, 0.0829], ["Ge", 0.7553, 0.2501, 0.0829], ["Ge", 0.5012, 0.4953, 0.0856], ["Ge", 0.7534, 0.7518, 0.0811], ["Ge", 0.1174, 0.3774, 0.0489], ["Ge", 0.381, 0.136, 0.0376], ["Ge", 0.1276, 0.8756, 0.0336], ["Ge", 0.3774, 0.6233, 0.0481], ["Ge", 0.6288, 0.3794, 0.0439], ["Ge", 0.8769, 0.1215, 0.0412], ["Ge", 0.6179, 0.8779, 0.0448], ["Ge", 0.8765, 0.6365, 0.0331], ["Ge", 0.0279, 0.2347, 0.0054], ["Ge", 0.2374, 0.0323, 0.9952], ["Ge", 0.0342, 0.728, 0.9845], ["Ge", 0.2351, 0.5104, 0.0121], ["Ge", 0.5409, 0.2387, 0.9982], ["Ge", 0.7263, 0.0129, 0.0042], ["Ge", 0.5101, 0.7311, 0.0066], ["Ge", 0.715, 0.5262, 0.9998], ["Al", 0.9565, 0.0132, 0.5108], ["O", 0.4545, 0.141, 0.7834], ["Al", 0.4257, 0.6045, 0.658], ["Ca", 0.2329, 0.8525, 0.8441], ["O", 0.5133, 0.1382, 0.8696], ["Al", 0.8144, 0.9492, 0.9208], ["Ca", 0.5385, 0.8419, 0.5965], ["O", 0.5637, 0.1836, 0.6583], ["Ca", 0.1954, 0.16, 0.5404], ["Al", 0.6161, 0.2592, 0.701], ["O", 0.6073, 0.6302, 0.9792], ["Al", 0.2023, 0.6048, 0.6788], ["Al", 0.391, 0.8874, 0.9319], ["O", 0.4136, 0.7061, 0.5718], ["Al", 0.379, 0.4399, 0.871], ["O", 0.0498, 0.496, 0.5927], ["O", 0.5683, 0.8578, 0.741], ["O", 0.2702, 0.3344, 0.7458], ["O", 0.1177, 0.6587, 0.8662], ["O", 0.5441, 0.548, 0.5346], ["Al", 0.042, 0.946, 0.7363], ["O", 0.4035, 0.5311, 0.9144], ["O", 0.5788, 0.0001, 0.5432], ["O", 0.3428, 0.5184, 0.6913], ["Ca", 0.654, 0.8767, 0.4945], ["O", 0.5099, 0.5089, 0.6303], ["Al", 0.3897, 0.9012, 0.4865], ["O", 0.8236, 0.7489, 0.6476], ["Ca", 0.6444, 0.2831, 0.8841], ["Al", 0.5319, 0.8601, 0.6925], ["O", 0.1636, 0.2636, 0.5965], ["O", 0.7655, 0.1097, 0.5934], ["O", 0.4098, 0.9687, 0.6859], ["O", 0.0659, 0.2117, 0.8811], ["Ca", 0.3262, 0.1276, 0.7298], ["O", 0.3011, 0.0048, 0.9484], ["O", 0.4976, 0.9721, 0.458], ["O", 0.3475, 0.3435, 0.4383], ["O", 0.6386, 0.6803, 0.8536], ["O", 0.0097, 0.1542, 0.5171], ["Ca", 0.6217, 0.0182, 0.7696], ["Al", 0.1894, 0.7153, 0.7642], ["Ca", 0.1137, 0.2455, 0.6574], ["Al", 0.2809, 0.6481, 0.5885], ["O", 0.0249, 0.8731, 0.8483], ["O", 0.8044, 0.9966, 0.5142], ["Ca", 0.9039, 0.0419, 0.8485], ["O", 0.6398, 0.1267, 0.9818], ["Ca", 0.1016, 0.4289, 0.7425], ["Ca", 0.4411, 0.3771, 0.7829], ["O", 0.897, 0.2307, 0.6518], ["Al", 0.0477, 0.8163, 0.5807], ["Al", 0.8793, 0.406, 0.9347], ["Al", 0.8881, 0.5233, 0.8609], ["O", 0.8626, 0.2924, 0.898], ["Al", 0.7713, 0.763, 0.8501], ["O", 0.9477, 0.9016, 0.6992], ["O", 0.9354, 0.0449, 0.921], ["O", 0.6108, 0.9395, 0.6552], ["O", 0.9299, 0.7026, 0.5751], ["Ca", 0.7094, 0.502, 0.4951], ["O", 0.5398, 0.4545, 0.4638], ["O", 0.5564, 0.5508, 0.7886], ["O", 0.8951, 0.6682, 0.8454], ["Ca", 0.2262, 0.6437, 0.9198], ["O", 0.4916, 0.326, 0.7214], ["O", 0.7776, 0.9175, 0.9687], ["Al", 0.3515, 0.3652, 0.7027], ["Al", 0.9678, 0.564, 0.5531], ["Al", 0.9908, 0.7506, 0.8817], ["O", 0.5222, 0.4204, 0.8532], ["Al", 0.6241, 0.5287, 0.8328], ["Ca", 0.4227, 0.3853, 0.5167], ["O", 0.7537, 0.4332, 0.9612], ["O", 0.0105, 0.4412, 0.84], ["O", 0.6157, 0.3671, 0.5793], ["O", 0.1239, 0.4642, 0.6735], ["O", 0.0308, 0.9109, 0.5408], ["Al", 0.9647, 0.2978, 0.8532], ["O", 0.1348, 0.66, 0.4334], ["O", 0.4322, 0.0285, 0.6045], ["O", 0.0522, 0.6675, 0.662], ["O", 0.313, 0.5742, 0.5014], ["Al", 0.9699, 0.1897, 0.9205], ["O", 0.96, 0.0064, 0.7769], ["O", 0.2737, 0.4759, 0.8379], ["Al", 0.9582, 0.8623, 0.8007], ["O", 0.3022, 0.4106, 0.9808], ["O", 0.0595, 0.6008, 0.5139], ["Ca", 0.1259, 0.7841, 0.501], ["O", 0.8661, 0.4578, 0.5373], ["Ca", 0.5007, 0.7462, 0.7897], ["Ca", 0.5295, 0.6941, 0.9109], ["Al", 0.8598, 0.3491, 0.6821], ["Ca", 0.2542, 0.1477, 0.8957], ["O", 0.5335, 0.9079, 0.9146], ["O", 0.0889, 0.4436, 0.457], ["O", 0.0452, 0.7604, 0.9341], ["O", 0.0498, 0.8769, 0.6272], ["O", 0.7302, 0.7052, 0.4623], ["O", 0.0088, 0.9586, 0.4632], ["Al", 0.0142, 0.5286, 0.6427], ["Al", 0.5824, 0.9987, 0.8769], ["O", 0.3128, 0.2546, 0.6698], ["Al", 0.7927, 0.7357, 0.5976], ["Al", 0.4341, 0.6531, 0.5234], ["O", 0.1539, 0.1527, 0.436], ["Ca", 0.6994, 0.5749, 0.6642], ["O", 0.3366, 0.9933, 0.5233], ["Al", 0.497, 0.0478, 0.6502], ["O", 0.295, 0.0396, 0.8455], ["Al", 0.9624, 0.7989, 0.6619], ["O", 0.4171, 0.7801, 0.9693], ["O", 0.8862, 0.2162, 0.8207], ["O", 0.7097, 0.376, 0.6891], ["Al", 0.1725, 0.5088, 0.4975], ["Al", 0.4432, 0.0676, 0.5537], ["O", 0.7537, 0.4587, 0.8493], ["Al", 0.3936, 0.3944, 0.9415], ["O", 0.805, 0.864, 0.8129], ["O", 0.1475, 0.6103, 0.9828], ["O", 0.8758, 0.477, 0.6518], ["O", 0.2738, 0.8404, 0.4576], ["O", 0.3315, 0.7909, 0.8981], ["Ca", 0.7827, 0.0603, 0.6562], ["O", 0.8371, 0.8156, 0.8951], ["O", 0.1706, 0.3771, 0.5254], ["O", 0.6914, 0.6216, 0.5973], ["O", 0.7284, 0.8567, 0.5753], ["O", 0.3055, 0.7597, 0.7935], ["Al", 0.5859, 0.5165, 0.5842], ["O", 0.7301, 0.029, 0.886], ["O", 0.1261, 0.5833, 0.7823], ["Ca", 0.2301, 0.8793, 0.6712], ["O", 0.5372, 0.9483, 0.8293], ["O", 0.6401, 0.1457, 0.435], ["O", 0.2941, 0.4926, 0.5838], ["O", 0.9494, 0.3298, 0.7234], ["O", 0.5187, 0.7189, 0.6714], ["O", 0.4007, 0.216, 0.5502], ["O", 0.4774, 0.7798, 0.4991], ["O", 0.9728, 0.2968, 0.9602], ["O", 0.7985, 0.341, 0.4566], ["O", 0.9281, 0.5268, 0.9106], ["Al", 0.7285, 0.0073, 0.5594], ["Al", 0.1375, 0.5438, 0.8315], ["Ca", 0.8763, 0.1844, 0.7575], ["O", 0.7024, 0.1512, 0.7266], ["Ca", 0.7976, 0.3023, 0.5933], ["Ca", 0.9662, 0.3273, 0.4958], ["O", 0.0664, 0.8152, 0.7674], ["O", 0.1306, 0.142, 0.9789], ["O", 0.1727, 0.7366, 0.5681], ["O", 0.3348, 0.3219, 0.901], ["Al", 0.1718, 0.4029, 0.5772], ["O", 0.2905, 0.6727, 0.6402], ["Al", 0.4339, 0.0736, 0.8282], ["O", 0.2186, 0.7155, 0.7142], ["O", 0.5195, 0.3135, 0.9538], ["O", 0.1637, 0.0163, 0.7165], ["Ca", 0.4438, 0.2985, 0.6139]]}, "structure_after_r2scan": {"lattice_angstrom": [[11.361, 0.0, 0.0], [0.0, 11.361, 0.0], [0.0, 0.0, 34.175]], "sites_fractional": [["Ge", 0.0393, 0.0313, 0.4195], ["Ge", 0.2418, 0.2442, 0.4075], ["Ge", 0.0513, 0.5176, 0.4141], ["Ge", 0.236, 0.7481, 0.4126], ["Ge", 0.5305, 0.03, 0.4147], ["Ge", 0.7331, 0.2471, 0.4173], ["Ge", 0.4591, 0.4347, 0.4201], ["Ge", 0.748, 0.7327, 0.4129], ["Ge", 0.1322, 0.3801, 0.367], ["Ge", 0.3788, 0.1202, 0.3725], ["Ge", 0.1253, 0.8849, 0.3728], ["Ge", 0.3812, 0.616, 0.3818], ["Ge", 0.6136, 0.366, 0.3733], ["Ge", 0.8822, 0.1329, 0.3799], ["Ge", 0.6331, 0.8813, 0.3748], ["Ge", 0.8833, 0.611, 0.3763], ["Ge", 0.9969, 0.2505, 0.3323], ["Ge", 0.2526, 0.9994, 0.3309], ["Ge", 0.9987, 0.7512, 0.3334], ["Ge", 0.2615, 0.509, 0.3313], ["Ge", 0.4976, 0.2458, 0.3302], ["Ge", 0.7617, 0.0059, 0.3339], ["Ge", 0.5014, 0.7467, 0.3356], ["Ge", 0.7446, 0.4958, 0.3335], ["Ge", 0.125, 0.125, 0.2909], ["Ge", 0.375, 0.375, 0.2909], ["Ge", 0.125, 0.625, 0.2909], ["Ge", 0.375, 0.875, 0.2909], ["Ge", 0.625, 0.125, 0.2909], ["Ge", 0.875, 0.375, 0.2909], ["Ge", 0.625, 0.625, 0.2909], ["Ge", 0.875, 0.875, 0.2909], ["Ge", 0.0, 0.0, 0.2493], ["Ge", 0.25, 0.25, 0.2493], ["Ge", 0.0, 0.5, 0.2493], ["Ge", 0.25, 0.75, 0.2493], ["Ge", 0.5, 0.0, 0.2493], ["Ge", 0.75, 0.25, 0.2493], ["Ge", 0.5, 0.5, 0.2493], ["Ge", 0.75, 0.75, 0.2493], ["Ge", 0.125, 0.375, 0.2078], ["Ge", 0.375, 0.125, 0.2078], ["Ge", 0.125, 0.875, 0.2078], ["Ge", 0.375, 0.625, 0.2078], ["Ge", 0.625, 0.375, 0.2078], ["Ge", 0.875, 0.125, 0.2078], ["Ge", 0.625, 0.875, 0.2078], ["Ge", 0.875, 0.625, 0.2078], ["Ge", 0.0, 0.25, 0.1662], ["Ge", 0.25, 0.0, 0.1662], ["Ge", 0.0, 0.75, 0.1662], ["Ge", 0.25, 0.5, 0.1662], ["Ge", 0.5, 0.25, 0.1662], ["Ge", 0.75, 0.0, 0.1662], ["Ge", 0.5, 0.75, 0.1662], ["Ge", 0.75, 0.5, 0.1662], ["Ge", 0.125, 0.125, 0.1247], ["Ge", 0.375, 0.375, 0.1247], ["Ge", 0.125, 0.625, 0.1247], ["Ge", 0.375, 0.875, 0.1247], ["Ge", 0.625, 0.125, 0.1247], ["Ge", 0.875, 0.375, 0.1247], ["Ge", 0.625, 0.625, 0.1247], ["Ge", 0.875, 0.875, 0.1247], ["Ge", 0.0018, 0.9946, 0.0805], ["Ge", 0.2514, 0.2515, 0.083], ["Ge", 0.9857, 0.5095, 0.0825], ["Ge", 0.2446, 0.7579, 0.082], ["Ge", 0.4903, 0.0055, 0.0831], ["Ge", 0.7535, 0.2514, 0.083], ["Ge", 0.4975, 0.498, 0.0857], ["Ge", 0.7536, 0.7517, 0.0815], ["Ge", 0.1151, 0.3793, 0.0473], ["Ge", 0.3769, 0.1356, 0.037], ["Ge", 0.1246, 0.8746, 0.0322], ["Ge", 0.3732, 0.6247, 0.0469], ["Ge", 0.6237, 0.3794, 0.0444], ["Ge", 0.8743, 0.122, 0.0406], ["Ge", 0.6167, 0.8769, 0.0454], ["Ge", 0.874, 0.6348, 0.0324], ["Ge", 0.0229, 0.2363, 0.0042], ["Ge", 0.2321, 0.0327, 0.9947], ["Ge", 0.0297, 0.7265, 0.9828], ["Ge", 0.2309, 0.513, 0.01], ["Ge", 0.5364, 0.2393, 0.9987], ["Ge", 0.7223, 0.0122, 0.0043], ["Ge", 0.5083, 0.7327, 0.0064], ["Ge", 0.7106, 0.5249, 0.0006], ["Al", 0.9391, 0.9964, 0.5085], ["O", 0.44, 0.1302, 0.7795], ["Al", 0.4103, 0.5919, 0.6559], ["Ca", 0.2118, 0.8494, 0.844], ["O", 0.4925, 0.1357, 0.8655], ["Al", 0.7931, 0.9539, 0.9185], ["Ca", 0.5164, 0.8235, 0.5969], ["O", 0.536, 0.174, 0.6547], ["Ca", 0.1748, 0.1427, 0.5413], ["Al", 0.5965, 0.2446, 0.6969], ["O", 0.6044, 0.6293, 0.9801], ["Al", 0.1871, 0.5984, 0.6786], ["Al", 0.377, 0.8819, 0.9311], ["O", 0.395, 0.689, 0.57], ["Al", 0.366, 0.4376, 0.8711], ["O", 0.0324, 0.482, 0.5928], ["O", 0.5505, 0.8407, 0.7389], ["O", 0.2582, 0.3317, 0.7475], ["O", 0.091, 0.6679, 0.8633], ["O", 0.5334, 0.5387, 0.5331], ["Al", 0.0172, 0.9407, 0.7317], ["O", 0.4026, 0.5255, 0.9144], ["O", 0.5597, 0.9862, 0.5421], ["O", 0.3289, 0.5118, 0.6909], ["Ca", 0.6361, 0.8515, 0.4955], ["O", 0.4938, 0.495, 0.6283], ["Al", 0.3753, 0.8881, 0.4848], ["O", 0.8037, 0.7398, 0.6437], ["Ca", 0.6326, 0.2748, 0.8798], ["Al", 0.515, 0.8472, 0.6905], ["O", 0.1513, 0.2488, 0.5977], ["O", 0.7505, 0.0795, 0.593], ["O", 0.3928, 0.9559, 0.6844], ["O", 0.0534, 0.2107, 0.8789], ["Ca", 0.3084, 0.116, 0.7269], ["O", 0.2904, 0.0023, 0.9475], ["O", 0.4864, 0.9574, 0.4568], ["O", 0.3389, 0.3364, 0.4363], ["O", 0.617, 0.6755, 0.8514], ["O", 0.9918, 0.1369, 0.5159], ["Ca", 0.6088, 1.0, 0.7671], ["Al", 0.1668, 0.7137, 0.7625], ["Ca", 0.0911, 0.2277, 0.6583], ["Al", 0.2628, 0.6321, 0.5875], ["O", 0.0011, 0.8751, 0.845], ["O", 0.7873, 0.9754, 0.5128], ["Ca", 0.8839, 0.0421, 0.8465], ["O", 0.635, 0.1272, 0.9835], ["Ca", 0.0844, 0.4183, 0.7424], ["Ca", 0.4382, 0.3559, 0.7803], ["O", 0.8766, 0.2177, 0.648], ["Al", 0.0295, 0.8011, 0.5779], ["Al", 0.8676, 0.403, 0.9339], ["Al", 0.8667, 0.5221, 0.8602], ["O", 0.8504, 0.2911, 0.8967], ["Al", 0.7474, 0.7621, 0.8472], ["O", 0.9212, 0.8966, 0.6946], ["O", 0.9177, 0.045, 0.9187], ["O", 0.5954, 0.9288, 0.6541], ["O", 0.9126, 0.6875, 0.572], ["Ca", 0.7009, 0.4892, 0.4946], ["O", 0.5348, 0.436, 0.4631], ["O", 0.5383, 0.5418, 0.7863], ["O", 0.8705, 0.667, 0.8447], ["Ca", 0.2086, 0.6254, 0.9128], ["O", 0.4759, 0.3154, 0.7184], ["O", 0.7587, 0.9191, 0.9663], ["Al", 0.3332, 0.3588, 0.7031], ["Al", 0.9525, 0.5466, 0.5522], ["Al", 0.966, 0.755, 0.8798], ["O", 0.503, 0.4116, 0.8498], ["Al", 0.6042, 0.5236, 0.831], ["Ca", 0.4325, 0.3608, 0.5187], ["O", 0.7462, 0.4303, 0.9623], ["O", 0.9903, 0.4425, 0.8384], ["O", 0.5843, 0.3469, 0.5731], ["O", 0.1095, 0.4585, 0.6743], ["O", 0.0159, 0.8923, 0.537], ["Al", 0.9508, 0.2971, 0.8514], ["O", 0.1213, 0.6515, 0.4309], ["O", 0.4092, 0.0054, 0.6035], ["O", 0.0357, 0.6611, 0.6604], ["O", 0.2982, 0.5558, 0.5001], ["Al", 0.9578, 0.1883, 0.9185], ["O", 0.9363, 0.0036, 0.7722], ["O", 0.2476, 0.4959, 0.8481], ["Al", 0.9348, 0.8627, 0.7974], ["O", 0.2969, 0.4091, 0.9801], ["O", 0.0448, 0.5823, 0.5126], ["Ca", 0.1168, 0.7641, 0.4999], ["O", 0.8514, 0.4408, 0.5359], ["Ca", 0.4749, 0.7331, 0.7872], ["Ca", 0.5169, 0.6922, 0.9105], ["Al", 0.8434, 0.3354, 0.6791], ["Ca", 0.2451, 0.1449, 0.8931], ["O", 0.5161, 0.9061, 0.9114], ["O", 0.0807, 0.4293, 0.4549], ["O", 0.0232, 0.7582, 0.9326], ["O", 0.0282, 0.8673, 0.6236], ["O", 0.717, 0.6906, 0.4595], ["O", 0.9918, 0.9506, 0.4598], ["Al", 0.9999, 0.5192, 0.6429], ["Al", 0.5635, 0.9981, 0.8741], ["O", 0.2878, 0.2471, 0.6714], ["Al", 0.7741, 0.7148, 0.5942], ["Al", 0.4173, 0.6362, 0.5219], ["O", 0.144, 0.1472, 0.4343], ["Ca", 0.6852, 0.5599, 0.6626], ["O", 0.3183, 0.9768, 0.5217], ["Al", 0.4799, 0.0337, 0.6481], ["O", 0.2775, 0.0344, 0.8428], ["Al", 0.9423, 0.7892, 0.6584], ["O", 0.4175, 0.7818, 0.9688], ["O", 0.8706, 0.2165, 0.8191], ["O", 0.6927, 0.3594, 0.6854], ["Al", 0.1588, 0.489, 0.4974], ["Al", 0.4223, 0.0489, 0.5533], ["O", 0.733, 0.4551, 0.8488], ["Al", 0.3888, 0.3899, 0.9411], ["O", 0.7817, 0.8619, 0.8096], ["O", 0.1438, 0.6105, 0.9791], ["O", 0.8626, 0.47, 0.6538], ["O", 0.2587, 0.8315, 0.4555], ["O", 0.3126, 0.7832, 0.8989], ["Ca", 0.7762, 0.0356, 0.6563], ["O", 0.813, 0.8214, 0.8918], ["O", 0.1446, 0.3597, 0.5259], ["O", 0.6865, 0.5899, 0.5955], ["O", 0.7008, 0.8277, 0.5698], ["O", 0.2808, 0.7615, 0.7921], ["Al", 0.5704, 0.4977, 0.5824], ["O", 0.7095, 0.0376, 0.8841], ["O", 0.1107, 0.5783, 0.7809], ["Ca", 0.2114, 0.8716, 0.668], ["O", 0.5206, 0.9421, 0.8271], ["O", 0.63, 0.1364, 0.4337], ["O", 0.2753, 0.4762, 0.5836], ["O", 0.9378, 0.3127, 0.7194], ["O", 0.503, 0.7094, 0.6667], ["O", 0.3775, 0.1965, 0.5504], ["O", 0.4577, 0.7627, 0.4968], ["O", 0.9644, 0.2942, 0.9586], ["O", 0.7888, 0.3297, 0.4557], ["O", 0.9117, 0.5247, 0.9093], ["Al", 0.7097, 0.9831, 0.5578], ["Al", 0.1141, 0.5488, 0.8308], ["Ca", 0.8518, 0.1813, 0.7557], ["O", 0.6816, 0.1369, 0.7232], ["Ca", 0.7668, 0.2721, 0.5911], ["Ca", 0.9545, 0.3123, 0.4951], ["O", 0.04, 0.8104, 0.7636], ["O", 0.1241, 0.1409, 0.9788], ["O", 0.1551, 0.7205, 0.5669], ["O", 0.3246, 0.3188, 0.9012], ["Al", 0.1524, 0.387, 0.5774], ["O", 0.2745, 0.6607, 0.6388], ["Al", 0.4161, 0.0654, 0.8245], ["O", 0.2011, 0.7122, 0.7128], ["O", 0.5129, 0.307, 0.9532], ["O", 0.1391, 0.0105, 0.7114], ["Ca", 0.4055, 0.2873, 0.6136]]}, "definitions": "The barrier for holes is the channel's valence edge less the insulator's, and that for electrons is the insulator's conduction edge less the channel's. By our own rule, the glass's valence edge passes over one filled level for every 20 anions, which in oxides usually puts it 0.2 to 0.7 eV under the highest, and with nitrogen can put it further. Its conduction edge passes over up to as many empty levels that are spread over fewer than ten atoms.", "run_times": ["r²SCAN and HSE06 on the channel's crystal in our DFT code (8 atoms): 44 s on 16 vCPUs (Intel Xeon).", "melt, quench and vibrations of the glass with PET-MAD, 6 runs (115 atoms): 2,714 to 8,484 s each on 4 vCPUs (AMD EPYC).", "r²SCAN relaxation of the glass in our DFT code, 6 runs (115 atoms): 103 to 380 s each on 16 vCPUs (AMD EPYC, Intel Xeon).", "levels of the glass in our DFT code, once with HSE06 and twice with dielectric-dependent PBE0, 6 runs (115 atoms): 197 to 491 s each on 16 vCPUs (AMD EPYC, Intel Xeon).", "melt and quench of the insulator on the channel with PET-MAD, 10 runs (249 atoms): 750 to 1,465 s each on 16 vCPUs (AMD EPYC, Intel Xeon).", "r²SCAN relaxation of the stack in our DFT code, 10 runs (249 atoms): 299 to 628 s each on 16 vCPUs (AMD EPYC, Intel Xeon)."]}